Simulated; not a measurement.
{"formula": "K2HfH6", "space_group": "P-62m", "property": "point defect", "of": {"defect": "Ba on K's site"}, "method": {"name": "r²SCAN supercell at one k-point, searched from several starting structures in PBEsol, corrected for its size, and set against HSE06's band edges", "program": "VASP 6.6.1, with our DFT code for the band edges and the permittivity, and pydefect 0.10.1 for the correction"}, "notes": ["Charges from +1 to −1 were calculated, in a supercell of 81 atoms whose images lie 9.8 Å apart. There, at one mean-value k-point, away from Γ, VASP relaxed eleven defect structures with PBEsol, and then, with r²SCAN, the best at each charge that the defect held. A relaxation stops, often at its first step in the second functional, once it is predicted to gain under 4 meV more in the first or 8 meV in the second, and that gain is counted. One that runs out of steps may have up to 50 meV left. The size correction (after Kumagai and Oba) uses a static permittivity of 5.9 to 8.9 by axis.", "Each charge's spin was chosen at a k-point that splits degenerate levels, and in PBEsol unless another came close there, so a higher one may be the true one. Only the nearest neighbours are listed, so longer bonds may be left out. HSE06 often makes so wide a gap too narrow, by a few tenths of an eV or, in the widest, by over 2 eV, so levels may lie further from one edge or both than is given, and one just inside the true gap may be missed. The edges' error also passes into the formation energies of charged states, and of those with a shallow or localised carrier.", "The remaining notes are on the crystal's structure and ground state.", "The gap in r²SCAN is typically 20 to 30% too narrow, by our tests."], "caution": "Some of these results are doubtful; see the notes after them.", "structure": {"cell": {"a": 6.318, "c": 3.257}, "sites": [["K", "2c", "1/3", "2/3", 0], ["Hf", "1b", 0, 0, 0.5], ["H", "3f", 0.1972, 0, 0], ["H", "3g", 0.6916, 0, 0.5]], "relaxed_in": "r²SCAN", "starting_structure": "a guess, made by putting other elements into another crystal's structure, and relaxing or resizing it with learned potentials"}, "values": {"host_band_gap_eV": 4.88, "stable_charges": [1, 0], "further_charges_may_be_stable": true, "transition_levels": [{"charges": "+1/0", "above_valence_band_eV": 4.06, "below_conduction_band_eV": 0.82}], "formation_energy_with_fermi_level_at_valence_band_top_eV": {"+1": -2.9, "0": 1.17}, "formation_energy_with_fermi_level_in_mid_gap_eV": -0.45, "growth_for_these_energies": {"chemical_potentials_from_elements_at_0_K_eV": {"Ba": -0.78, "K": -0.02}, "in_equilibrium_with": ["solid KH from the Materials Project", "solid BaH₂ from the Materials Project", "solid HfH₂ from the Materials Project"]}, "unpaired_electrons": {"+1": 0, "0": 1}, "capture_of_a_carrier": {"charge_before": 0, "captures": "hole", "zero_phonon_line_eV": 4.06, "relaxation_energy_eV": 0.31, "mean_phonon_energy_meV": 92, "huang_rhys_factor": 3.4, "classical_barrier_to_nonradiative_capture_eV": 11.33, "emission_peak_if_radiative_eV": 3.75, "emission_width_at_300_K_eV": 0.41}}, "ground_state": {"method": "r²SCAN", "program": "our DFT code", "energy_above_hull_meV_per_atom": 0, "magnetic_order": "none"}, "notes_on_the_results": {"notes": ["Aligned by the mean electrostatic potential, HSE06's valence-band top lies 0.40 eV below r²SCAN's, and its conduction-band bottom 0.26 eV above r²SCAN's, whose gap is 4.23 eV with the supercell's settings. These values leave out spin–orbit coupling, which narrows the ground state's gap by 0.10 eV. Unless it is said below, a deep level stays put while those edges move, so its depth changes by that edge's shift.", "At a charge of +1, it has 9 H at 2.60 to 2.65 Å, where K had 9 H at 2.64 to 2.73 Å. At a charge of 0, with one unpaired electron and 62% of the atoms' spin on four Hf and one Ba, it has 9 H at 2.52 to 2.78 Å, where K had 9 H at 2.64 to 2.73 Å. At a charge of −1, with two unpaired electrons and 68% of the atoms' spin on one Ba and six Hf, it has 9 H at 2.60 to 2.69 Å, where K had 9 H at 2.64 to 2.73 Å.", "By these energies the crystal can't form from H₂ at 1000 K and 1 bar (−0.71 eV for H), so the growth that needs the least of that gas is taken, whether or not it is the best.", "At a charge of 0 the defect can capture a hole from the valence-band top, which frees 4.06 eV. The atoms then move, by 1.6 amu^½ Å in mass-weighted distance, and give 0.31 eV to phonons, so the emission peaks at 3.75 eV. Of that relaxation, 0.22 eV is the correction for the cell's size, mostly for the ions' polarisation beyond it. The motion and its forces are only those within the cell. By the forces that set off that motion, the phonons' mean energy is 92 meV, and so the Huang–Rhys factor is 3.4. That makes the band 0.40 eV wide at half its height in the cold, and 0.41 eV at 300 K. The two states' parabolas cross 11.3 eV up, which is the classical barrier to capture without light. Any error in HSE06's gap passes into these energies. Stiff modes rule the phonons' mean energy, so the Huang–Rhys factor is a lower bound. The hole is taken from its band's edge, though by this method it first traps itself in this crystal, by 0.85 eV, which would lower the zero-phonon line by as much. In our tests in GaN, this method's emission peaks were 0.15 to 0.9 eV too low.", "The energy at a charge of −1 turns on whether one of its orbitals shifts with a band edge from r²SCAN to HSE06, so neither that nor its levels are settled. Whether a charge more negative than 0 is stable isn't known, since that turns on an energy that this method can't give.", "These numbers aren't settled, and are only for information. With the Fermi level at the valence-band top, the formation energy came out at 5.77 eV at a charge of −1. Counted from the valence-band top, the runs put the level (0/−1) at 4.60 eV.", "With the Fermi level less than 2.90 eV above the valence-band top its energy is below zero, so it would form until it had pushed the Fermi level back."], "on_the_method": {"known_error": "Twenty donors' levels were 0.15 eV from measured ones on average, but the seven deeper than 0.1 eV were 0.4 off and the worst 1.4; formation energies were 0.5 eV off for Schottky and Frenkel pairs, nearly all in halides, and a like calculation of neutral oxygen vacancies was 0.8 eV off."}}, "run_times": {"this_property": ["Our DFT code, r²SCAN single point (9 atoms, 112 k-points): 7 s on 4 vCPUs (Intel Xeon).", "Our DFT code, HSE06 single point with band energies (9 atoms, 54 k-points, bands at 4 k-points): 17 s on 16 vCPUs (Intel Xeon).", "Our DFT code, r²SCAN single point with band energies (9 atoms, 225 k-points, bands at 4 k-points): 13 s on 4 vCPUs (Intel Xeon).", "Our DFT code, r²SCAN DFPT Γ-point phonons, permittivity and Born charges with their ground state (9 atoms, 112 k-points, further k-points of its own for the field's response): 12 s on 16 vCPUs (Intel Xeon).", "pydefect, finite-size charge corrections, 13 runs: 2 to 3 s each on 4 vCPUs (AMD EPYC), summing to 31 s.", "Its runs, timed or not, include those on the perfect crystal, and any on an element, but not those behind its hull of competing phases."]}}